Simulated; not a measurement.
{"formula": "K2Pt(CN)6", "space_group": "P-31m", "property": "refractive index and optical absorption", "method": {"name": "r²SCAN by independent particles, moved to HSE06's gap, without excitons, local fields, phonons or spin–orbit coupling", "program": "dft", "known_error": "In our tests on 54 crystals with direct gaps over 1.2 eV, it missed the refractive index measured below the gap by 3% on average, while Abbe numbers were about a quarter too high, and absorption near the edge was often only half the measured."}, "notes": ["If p, d or f levels of Pt form a band edge, spin–orbit coupling mixes them, which can brighten a weak or forbidden transition, though not one that parity forbids.", "The onsets share the error of HSE06's gap. In our tests on nine compounds of Pd, Pt or Ir without moments, none an oxide, fluoride or chloride, HSE06 missed the measured gap by 0.3 eV on average, either way.", "The remaining notes are on the crystal's structure and ground state.", "The gap in r²SCAN is typically 20 to 30% too narrow, by our tests."], "caution": "Some of these results are doubtful; see the notes after them.", "values": {"refractive_index_at_long_wavelengths": 1.56, "electronic_permittivity": 2.44, "refractive_index_at_589_nm": 1.58, "refractive_index_at_589_nm_by_polarisation": {"across c": 1.58, "along c": 1.59}, "birefringence_at_long_wavelengths": 0.008, "birefringence_at_589_nm": 0.009, "abbe_number": 45, "onset_of_direct_absorption_at_1_per_μm_eV": 7.42, "onset_above_band_gap_eV": 0.13, "onset_of_direct_absorption_at_10_per_μm_eV": 7.64, "direct_absorption_at_589_nm_per_μm": 0, "efficiency_of_an_ideal_solar_cell_0.5_μm_thick_by_direct_absorption_percent": 0.0}, "measured": ["Measured on K2Pt(CN)6 (phase not stated): refractive index 1.505 (single crystal, middle principal value).", "Measured on K2Pt(CN)6 (phase not stated): refractive index 1.491 (single crystal, least principal value)."], "structure": {"cell": {"a": 7.427, "c": 6.701}, "sites": [["K", "2c", "1/3", "2/3", 0], ["Pt", "1b", 0, 0, 0.5], ["C", "6k", 0.2204, 0, 0.3256], ["N", "6k", 0.3457, 0, 0.2233]], "relaxed_in": "r²SCAN", "starting_structure": "a measured one from the Crystallography Open Database"}, "ground_state": {"method": "r²SCAN", "program": "dft", "energy_above_hull_meV_per_atom": 193, "magnetic_order": "none"}, "notes_on_the_results": {"notes": ["Every transition is moved up by 1.23 eV, which makes the least direct gap 7.29 eV, as in HSE06. That is also its band gap.", "The transition across r²SCAN's least direct gap, at L, is forbidden or nearly so: its Kane energy 2|p|²/m is under 0.01 eV. The first transition at that point whose mean Kane energy is 1 eV or more lies 0.37 eV higher.", "The polarisations' onsets lie close together: their spread, from where one reaches 1 per μm to where all do, is 0.01 eV.", "Up to 14 eV, the mean ε₂, smoothed, has 7 peaks, of which the lowest in energy and the most prominent are 6.4 at 7.8 eV, 6.5 at 8.8 eV, 5.9 at 9.4 eV and 3.8 at 11.5 eV.", "Spin–orbit coupling, which is left out, narrows the least direct gap by 0.09 eV, and may move the onsets by as much."]}, "run_times": {"this_property": ["HSE06 single point with band energies (15 atoms, 3×3×3 k-mesh, bands at 4 k-points): 16 s on 16 vCPUs (AMD EPYC).", "r²SCAN single point with independent-particle optics, 2 runs (15 atoms, 80 k-points): 15 s (1 k-point for the optics, 45 empty bands) and 4.4 min (71 empty bands) on 4 vCPUs (AMD EPYC).", "Together these used 23 vCPU-minutes."]}}